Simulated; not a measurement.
{"formula": "Yb5Si3O12S", "space_group": "P6_3/m", "property": "a calculation that gave no result", "of": {"calculation": "a calculation of field gradients", "settings": {"element": "O", "spin_orbit": false}}, "method": {"name": "a calculation of field gradients, for the crystal as relaxed in r²SCAN", "program": "dft"}, "notes": ["The remaining notes are on the crystal's structure and ground state.", "r²SCAN binds trivalent Yb too weakly, by about 0.6 eV for each Yb atom beyond its usual error, and divalent YbCl₂ by 0.4, in our tests against measurement. It also puts Yb's filled 4f levels too high, which narrows the gap of a compound of divalent Yb or closes it.", "r²SCAN can give a metal moments that are too large, or that the real one lacks, and can choose the wrong order."], "caution": "The crystal's structure or ground state is in some doubt; see the notes after the results.", "structure": {"cell": {"a": 9.796, "c": 6.389}, "sites": [["Yb", "4f", "1/3", "2/3", 0.0058], ["Yb", "6h", 0.2619, 0.0364, 0.25], ["Si", "6h", 0.4181, 0.3886, 0.25], ["O", "6h", 0.1543, 0.636, 0.25], ["O", "6h", 0.5299, 0.1415, 0.25], ["O", "12i", 0.0876, 0.358, 0.5481], ["S", "2b", 0, 0, 0]], "relaxed_in": "r²SCAN", "starting_structure": "a measured one from the Crystallography Open Database"}, "ground_state": {"method": "r²SCAN", "program": "dft", "energy_above_hull_meV_per_atom": 0, "magnetic_order": "ferromagnetic", "kind_of_order_is_decided_in_this_method": false}, "notes_on_the_results": {"notes": ["It was stopped before it finished.", "The remaining notes are on the crystal's structure and ground state.", "The magnetic order is undecided, since the lowest states are too close to rank with confidence.", "A distortion to a lower symmetry shifts atoms by up to 0.03 Å, which is averaged out in the structure that is given.", "With an open 4f shell on Yb, the crystal may really have a gap: in our tests r²SCAN left none in NaYbS₂, to which HSE06 gave 2.2 eV."]}, "run_times": {"this_calculation": ["r²SCAN single point with electric field gradients, with its SCF unconverged, 4 runs (42 atoms, spin-polarised): from 11 min (140 k-points) to 83 min (240 k-points) on 16 vCPUs (AMD EPYC), summing to 2.8 h.", "r²SCAN single point with electric field gradients, out of memory (42 atoms, 240 k-points, spin-polarised): 3 s on 32 vCPUs (Intel Xeon).", "r²SCAN single point with electric field gradients (42 atoms, 140 k-points, spin-polarised): 75 min on 32 vCPUs (Intel Xeon).", "Together these used 85 vCPU-hours."]}}